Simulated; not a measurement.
{"formula": "Ca6(Te2O6)(TeO3)2Br4", "space_group": "C2/m", "property": "relaxed structure and formation energy", "method": {"name": "r²SCAN", "program": "dft", "known_error": "On oxides and halides in our tests, it missed measured formation enthalpies by 0.07 eV per atom and volumes by 1% on average. Its competing phases and elements may have used any of our builds. Put on one zero, their energies agreed within 0.13 meV per atom in nine of ten, but about one magnetic run in fifty ended in another state."}, "notes": ["A learned potential took the relaxation's first steps, and DFT finished it. No distortion of lower symmetry was looked for, except any that an order of spins or orbitals brings, so the crystal may be unstable against one.", "The values with spin–orbit coupling rest on a further run, with no atom moved. All the others leave it out.", "The hull is built from a list of measured and predicted phases of these elements, in the same method. Most of those were relaxed by a learned potential and then loosely by DFT, which in a few left the potential's cell as it was.", "A label such as Ca1 counts that element's sites, in the structure's order.", "The formation energy is relative to fcc Ca, trigonal Te, solid Br₂ and O₂ molecules.", "Our list of phases has no other structure of this formula, so none was compared.", "The gap in r²SCAN is typically 20 to 30% too narrow, by our tests."], "structure": {"cell": {"a": 16.416, "b": 5.54, "c": 10.835, "beta": 106.85}, "sites": [["Ca", "4i", 0.028, 0, 0.1816], ["Ca", "4i", 0.2551, 0, 0.2264], ["Ca", "4i", 0.3274, 0, 0.6096], ["Te", "4i", 0.1193, 0, 0.5659], ["Te", "4i", 0.3934, 0, 0.9466], ["Br", "4i", 0.1748, 0, 0.8965], ["Br", "4i", 0.4735, 0, 0.3024], ["O", "4g", 0, 0.2787, 0], ["O", "4i", 0.1023, 0, 0.3901], ["O", "8j", 0.1408, 0.2659, 0.1884], ["O", "8j", 0.2008, 0.2475, 0.596]], "relaxed_in": "r²SCAN", "before_relaxation": {"source": "a guess, made by putting other elements into another crystal's structure, and relaxing or resizing it with learned potentials", "space_group": "C2/m", "cell": {"a": 16.458, "b": 5.547, "c": 10.753, "beta": 106.44}, "sites": [["Ca", "4i", 0.0272, 0, 0.1833], ["Ca", "4i", 0.254, 0, 0.2246], ["Ca", "4i", 0.328, 0, 0.6071], ["Te", "4i", 0.1203, 0, 0.5721], ["Te", "4i", 0.3937, 0, 0.9459], ["Br", "4i", 0.1766, 0, 0.8997], ["Br", "4i", 0.4724, 0, 0.3025], ["O", "4g", 0, 0.2773, 0], ["O", "4i", 0.0994, 0, 0.3935], ["O", "8j", 0.1403, 0.2649, 0.1902], ["O", "8j", 0.2021, 0.2476, 0.597]]}}, "values": {"formation_energy_eV_per_atom": -2.207, "energy_above_hull_meV_per_atom": 0, "cohesive_energy_eV_per_atom": 4.55, "band_gap_eV": 4.13, "gap_is_direct": false, "least_direct_gap_eV": 4.24, "density_g_per_cm3": 4.45, "volume_Å3_per_atom": 18.14, "magnetic_order": "none", "formation_energy_with_spin_orbit_eV_per_atom": -2.198, "band_gap_with_spin_orbit_eV": 4.1, "least_direct_gap_with_spin_orbit_eV": 4.2, "dimensions_of_bonding": 3, "is_polar": false, "nearest_neighbours_Å": {"Te–O": 1.84, "Ca–O": 2.23, "Ca–Br": 3.13}, "neighbours": {"Ca1": "5 O (1 at 2.23, 2 at 2.35 and 2 at 2.44 Å) and 3 Br (1 at 3.19 and 2 at 3.30 Å) [CaO₅Br₃ square antiprism]", "Ca2": "4 O (2 at 2.32 and 2 at 2.33 Å) and 4 Br (2 at 3.42, 1 at 3.43 and 1 at 3.44 Å) [CaO₄Br₄ square antiprism; 1 more O at 3.47 Å]", "Ca3": "8 O (6 at 2.46 to 2.56 and 2 at 3.00 Å) and 1 Br at 3.13 Å", "Te1": "3 O (1 at 1.84 and 2 at 1.88 Å) [TeO₃ trigonal pyramid]", "Te2": "4 O (2 at 1.91 and 2 at 2.08 Å)", "Br1": "4 Ca (1 at 3.19, 2 at 3.42 and 1 at 3.43 Å)", "Br2": "4 Ca (1 at 3.13, 2 at 3.30 and 1 at 3.44 Å)", "O1": "2 Te at 2.08 Å (108° apart) and 2 Ca at 2.44 Å", "O2": "1 Te at 1.84 Å and 3 Ca (1 at 2.23 and 2 at 3.00 Å)", "O3 and O4": "1 Te at 1.88 to 1.91 Å and 3 Ca at 2.32 to 2.56 Å"}, "shortest_distances_of_other_pairs_Å": {"Ca–Te": 3.31, "Ca–Ca": 3.62}, "lowest_mixture_of_other_formulas": [{"formula": "CaTeO3", "space_group": "P4_3", "share_of_atoms": 0.769, "formation_energy_eV_per_atom": -2.134}, {"formula": "CaBr2", "space_group": "R-3m", "share_of_atoms": 0.231, "formation_energy_eV_per_atom": -2.313, "structure_is_from": "Alexandria"}], "energy_above_that_mixture_meV_per_atom": -32}, "notes_on_the_results": {"notes": ["Through its 3 Br and 5 O, Ca1 shares faces with 2 Ca, edges with 4 Ca and 2 Te, and corners with 3 Ca and 3 Te. Through its 4 Br and 4 O, Ca2 shares edges with 8 Ca, and corners with 4 Ca and 4 Te. Through its 1 Br and 8 O, Ca3 shares faces with 2 Ca, edges with 5 Ca and 4 Te, and corners with 3 Ca. Through its 3 O, Te1 shares edges with 3 Ca, and corners with 3 Ca. Through its 4 O, Te2 shares edges with 3 Ca and 1 Te, and corners with 4 Ca.", "The CaBr₂ in the mixture lies 8 meV per atom below a measured form, which is in space group Pnnm (COD 4031227).", "The relaxed crystal is itself among the listed phases, one built by analogy with a form of Pb₃Te₂Br₂O₆.", "No moments survive from a start with parallel spins.", "The band gap is indirect, from a point near k = (0.9, 0.47, −0.49) to the zone-boundary point k = (1, 0, −0.5). The least direct gap lies at the zone-boundary point k = (1, 0, 0). Here k is in the reciprocal axes of the conventional cell."]}, "run_times": {"relaxation_and_ground_state": ["The learned potential PET-MAD, first guess at the structure, which DFT may not use (26 atoms): 16 s on 4 vCPUs (AMD EPYC).", "r²SCAN single point (26 atoms, 25 k-points, spin-polarised): 12 s on 16 vCPUs (Intel Xeon).", "r²SCAN single point (26 atoms, 16 k-points): 15 s on 4 vCPUs (Intel Xeon).", "r²SCAN relaxation, 3 runs (26 atoms): from 11 s (25 k-points, 6 steps) to 32 s (108 k-points, 2 steps) on 16 vCPUs (Intel Xeon), summing to 55 s.", "r²SCAN single point with band energies, 2 runs (26 atoms, 25 k-points): 15 s (bands at 66 k-points) and 25 s (bands at 50 k-points) on 16 vCPUs (Intel Xeon).", "r²SCAN+SOC single point with band energies (26 atoms, 16 k-points, bands at 11 k-points): 23 s on 16 vCPUs (Intel Xeon).", "Together these used 37 vCPU-minutes."]}}